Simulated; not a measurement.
{"material": "amorphous Zr₆₃Hf₃₇ oxide", "nominal_atomic_percent": {"Hf": 12.33, "O": 66.67, "Zr": 21.0}, "how_its_cells_were_made": "The learned potential PET-MAD-S 1.6 cooled 6 melts of about 100 atoms (starting temperature 4000 to 4500 K) at 89 to 98 K/ps, with its pressure corrected to DFT's, to 45% of their starting temperature, and then to 300 K in a few ps. VASP, in r²SCAN+rVV10 without spin, then relaxed each glass's atoms and volume at 0 K. Springs kept the hot anions from pairing. So fast a quench leaves more disorder than a real glass has, and the composition may really crystallise or unmix.", "cell": "Number 2 of 6. One cell's values scatter about the glass's.", "atoms_in_the_cell": {"Hf": 13, "O": 68, "Zr": 21}, "structure": {"method": "A learned potential's quench, last relaxed in r²SCAN+rVV10 by our DFT code.", "cubic_cell_side_angstrom": 10.815, "positions_angstrom": {"Hf": [[2.1, 0.26, 9.29], [8.67, 3.94, 2.93], [10.67, 10.07, 3.04], [5.71, 7.29, 6.78], [10.41, 1.4, 0.61], [2.56, 1.47, 6.2], [0.23, 4.15, 7.11], [6.75, 1.39, 3.45], [2.81, 8.19, 4.31], [7.85, 9.18, 4.82], [1.06, 3.24, 3.47], [7.18, 9.82, 8.49], [4.89, 2.13, 8.25]], "O": [[5.16, 2.54, 10.31], [1.69, 7.15, 10.68], [6.57, 9.72, 10.52], [10.2, 2.65, 9.62], [4.05, 4.74, 10.29], [4.89, 1.26, 4.03], [1.95, 9.52, 10.58], [2.5, 2.22, 4.35], [8.8, 8.3, 0.27], [7.91, 0.56, 4.96], [6.8, 7.51, 1.84], [5.57, 5.32, 5.67], [9.97, 5.27, 8.66], [1.86, 9.54, 2.84], [0.33, 7.91, 8.24], [8.85, 8.75, 8.47], [7.07, 2.98, 2.11], [10.13, 3.27, 1.41], [1.71, 10.68, 7.28], [0.96, 1.21, 2.6], [4.35, 8.13, 2.89], [6.46, 3.27, 7.6], [3.75, 3.18, 6.62], [0.09, 5.1, 3.03], [4.43, 0.74, 6.88], [0.66, 2.25, 6.53], [6.71, 7.52, 4.86], [6.62, 9.49, 6.56], [9.05, 3.11, 7.04], [0.09, 10.35, 9.18], [8.21, 5.09, 1.25], [2.18, 7.03, 2.45], [10.02, 2.85, 4.14], [1.32, 4.6, 5.27], [8.71, 0.67, 10.4], [9.81, 5.48, 6.15], [3.58, 6.24, 4.48], [5.39, 5.18, 2.07], [8.55, 5.82, 3.73], [1.5, 1.48, 0.0], [9.45, 8.18, 5.92], [6.26, 9.99, 3.91], [1.89, 5.08, 7.76], [6.06, 8.13, 8.6], [10.49, 10.03, 0.98], [10.26, 6.29, 0.56], [9.2, 0.79, 2.32], [2.99, 10.48, 4.83], [6.61, 0.46, 1.68], [1.49, 4.6, 10.38], [4.07, 6.34, 7.64], [7.45, 6.22, 7.27], [7.55, 3.16, 4.62], [4.11, 0.09, 9.47], [2.85, 2.21, 8.8], [3.83, 1.88, 1.46], [4.19, 7.46, 10.66], [4.27, 8.44, 5.78], [6.65, 5.82, 10.16], [10.51, 10.62, 5.09], [6.6, 0.93, 8.69], [1.28, 7.59, 5.4], [8.64, 9.22, 2.96], [10.5, 7.81, 3.04], [9.09, 0.39, 7.42], [7.82, 3.48, 10.07], [3.97, 10.23, 1.47], [2.16, 3.88, 1.91]], "Zr": [[10.64, 9.74, 7.22], [5.13, 0.56, 0.3], [2.86, 6.01, 9.38], [5.44, 6.56, 3.46], [2.9, 3.07, 0.04], [9.57, 4.45, 10.51], [8.2, 10.16, 1.07], [2.99, 0.65, 2.9], [2.99, 8.44, 1.17], [6.21, 4.23, 0.5], [1.23, 5.67, 1.38], [10.7, 6.47, 4.57], [8.8, 7.03, 1.96], [4.99, 10.33, 5.38], [6.15, 7.6, 10.67], [9.47, 1.58, 5.64], [3.31, 5.07, 6.14], [7.28, 4.39, 6.24], [8.37, 2.06, 8.77], [0.06, 8.57, 10.23], [9.31, 6.91, 7.63]]}}, "density": {"method": "The volume that VASP's r²SCAN+rVV10 gave after the learned potential's quench.", "known_error": "It was 4% from the measured density (root mean square) in 45 oxide glasses and dense films.", "g_per_cm3": 6.99}, "thermal_conductivity": {"method": "Calculated by the harmonic theory of Allen and Feldman, in r²SCAN+rVV10 without spin, by our plane-wave PAW DFT code. That relaxed the cell's atoms again at its volume, to 0.003 eV/Å, and found its force constants by perturbation theory, at 500 eV and Γ. They were interpolated to 4×4×4 wavevectors, with the long-ranged forces of the Born charges. A mode's diffusivity sums its couplings to the others by the heat flux, and we gave that sum's delta function a Gaussian's standard deviation of 1.1 meV, which is four spacings of the lower half of the modes. The modes have Bose–Einstein statistics, and the structure is frozen at every temperature. Anharmonicity, the long free paths of sound waves, any electrons' heat and a film's interfaces are left out.", "known_error": "It usually reads low, and it failed its check on films. For about 55 bulk oxide glasses at room temperature, it gave a median 0.8 of the measured value, and 0.65 to 1.1 for eight in ten. About a quarter of those were measured as diffusivities, which we multiplied by our own heat capacities. For 19 oxide and nitride films the median was 0.8 too, but that range was 0.5 to 1.6, and it predicted the changes between one laboratory's films no better than assuming none. In–Zn and In–Ga–Zn oxides read 0.45 to 0.75, and no oxide of Hf or Zr could be checked. Other temperatures are nearly unchecked, and the cold values can be much lower still, as Si₃N₄'s was at 100 K.", "at_300_k_w_per_m_k": 0.945, "along_x_y_and_z_at_300_k_w_per_m_k": [0.906, 0.998, 0.932], "by_temperature_w_per_m_k": {"100 K": 0.451, "150 K": 0.637, "200 K": 0.775, "250 K": 0.875, "300 K": 0.945, "400 K": 1.03, "500 K": 1.08, "600 K": 1.11}}, "dielectric_response": {"method": "Perturbation theory in r²SCAN+rVV10 by our DFT code, on a shifted 2×2×2 mesh, with the ions' part from the harmonic modes at Γ. One soft mode can dominate that part in a cell.", "known_error": "These weren't themselves checked against measurements. In 356 oxide cells both constants were a median 2% above those of a method in VASP, whose static constant erred by about 25% against measured oxides. That one was 1.6 to 1.8 times too high for five of nine films with much La or Zr, and only 0.4 to 0.6 of the four highest measured constants, those of Nb₂O₅, SrTa₂O₆, LaLuO₃ and a bismuth borate.", "electronic_dielectric_constant": 4.59, "static_dielectric_constant": 23.4, "mean_born_charges_e": {"Hf": 5.04, "O": -2.54, "Zr": 5.1}}, "run_times": ["r²SCAN+rVV10 relaxation, perturbation theory with a field and Allen–Feldman sums in our DFT code (102 atoms): 772 s on 16 vCPUs (AMD EPYC)."]}